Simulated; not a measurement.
{"formula": "ScIn(AsO4)2", "space_group": "I-4m2", "property": "phonon spectrum", "method": {"name": "harmonic phonons by finite displacements in r²SCAN", "program": "The DFT code for the forces and phonopy 4.13 for the interpolation, with our own scripts for the force constants and sums", "known_error": "In our tests of r²SCAN on insulators without moments, the highest optical frequency at Γ, without any longitudinal shift, was typically 1.3% from the measured one (91 crystals) and the entropy at 298 K 1.2% (62), with nine in ten within about 6 and 4%, but one soft polar mode was 30% too low."}, "notes": ["The force constants are from frozen waves at 4 distinct wavevectors, on a superlattice that is at least 11 Å across.", "The LO–TO splitting is from Born charges and ε∞ found by perturbation theory with r²SCAN.", "The optical frequencies at Γ are without the shift of the longitudinal modes.", "The sums over the modes are given whether or not the crystal survives to each temperature, and leave out anharmonicity and thermal expansion.", "An instability between the calculated wavevectors could be missed, as could a weak one to a uniform strain.", "The Debye temperature is that of a Debye spectrum with the same mean frequency, and can lie far from the usual one, which rests on the sound waves.", "The dispersion's lines are in the reciprocal axes of the conventional cell, and run from Γ up to the wave that doubles the primitive cell. A point with * is interpolated, which is least sure for the lowest branches, and can make a real mode imaginary. At ζ = 0 the longitudinal modes have their shift for that direction.", "Wavevectors q are in the reciprocal axes of the conventional cell.", "The remaining notes are on the crystal's structure and ground state.", "The gap in r²SCAN is typically 20 to 30% too narrow, by our tests."], "values": {"has_imaginary_modes": false, "highest_frequency_cm-1": 954, "optical_frequencies_at_gamma_cm-1": [90, 136, 136, 149, 149, 156, 212, 212, 226, 226, 264, 278, 278, 281, 305, 305, 334, 334, 345, 401, 433, 433, 460, 489, 526, 780, 780, 837, 837, 854, 878, 888, 900], "highest_longitudinal_frequency_at_gamma_cm-1": 938, "frequencies_at_zone_boundary_cm-1": {"q = (0, 0, 1)": [81, 81, 116, 148, 148, 156, 197, 199, 199, 211, 211, 211, 254, 259, 270, 278, 278, 284, 284, 284, 338, 338, 435, 443, 443, 455, 507, 512, 778, 778, 845, 845, 877, 880, 913, 927], "q = (1/2, 0, 1/2)": [94, 106, 124, 130, 134, 141, 155, 162, 211, 211, 226, 237, 245, 259, 264, 281, 288, 289, 293, 318, 358, 369, 399, 418, 430, 473, 513, 532, 783, 811, 822, 836, 866, 883, 892, 948], "q = (1/2, 1/2, 0)": [102, 122, 141, 141, 152, 164, 178, 178, 187, 187, 213, 216, 228, 248, 252, 259, 274, 290, 292, 308, 364, 374, 408, 424, 451, 466, 514, 514, 789, 794, 867, 874, 882, 887, 890, 902]}, "dispersion_cm-1": {"(ζ, 0, 0)": {"ζ = 0": [0, 0, 0, 90, 136, 140, 149, 151, 157, 212, 212, 226, 243, 264, 278, 281, 296, 305, 323, 334, 345, 392, 401, 433, 435, 460, 489, 526, 780, 836, 837, 854, 878, 888, 899, 900], "ζ = 1/2*": [55, 87, 131, 136, 152, 156, 165, 176, 179, 201, 224, 232, 232, 237, 258, 274, 280, 285, 301, 313, 338, 375, 423, 433, 440, 468, 500, 523, 780, 808, 841, 857, 880, 887, 898, 918], "ζ = 1": [81, 81, 116, 148, 148, 156, 197, 199, 199, 211, 211, 211, 254, 259, 270, 278, 278, 284, 284, 284, 338, 338, 435, 443, 443, 455, 507, 512, 778, 778, 845, 845, 877, 880, 913, 927]}, "(ζ, ζ, 0)": {"ζ = 0": [0, 0, 0, 90, 136, 140, 149, 151, 157, 212, 212, 226, 243, 264, 278, 281, 296, 305, 323, 334, 345, 392, 401, 433, 435, 460, 489, 526, 780, 836, 837, 854, 878, 888, 899, 900], "ζ = 1/4*": [64, 74, 100, 117, 141, 148, 160, 167, 171, 204, 219, 220, 233, 249, 267, 279, 286, 300, 301, 331, 341, 396, 404, 426, 433, 481, 488, 525, 782, 814, 850, 865, 881, 893, 895, 900], "ζ = 1/2": [102, 122, 141, 141, 152, 164, 178, 178, 187, 187, 213, 216, 228, 248, 252, 259, 274, 290, 292, 308, 364, 374, 408, 424, 451, 466, 514, 514, 789, 794, 867, 874, 882, 887, 890, 902]}, "(0, 0, ζ)": {"ζ = 0": [0, 0, 0, 90, 136, 136, 149, 149, 161, 212, 212, 226, 226, 272, 278, 278, 305, 305, 334, 334, 345, 380, 401, 433, 433, 489, 521, 532, 780, 780, 837, 837, 878, 884, 900, 938], "ζ = 1/2*": [87, 87, 112, 112, 127, 136, 136, 163, 201, 221, 227, 231, 248, 248, 274, 274, 304, 304, 314, 321, 356, 356, 408, 415, 415, 481, 516, 531, 782, 782, 836, 836, 867, 880, 887, 954], "ζ = 1": [81, 81, 116, 148, 148, 156, 197, 199, 199, 211, 211, 211, 254, 259, 270, 278, 278, 284, 284, 284, 338, 338, 435, 443, 443, 455, 507, 512, 778, 778, 845, 845, 877, 880, 913, 927]}}, "density_of_states": {"bin_width_cm-1": 50, "percent_of_modes": [0, 3, 12, 9, 12, 14, 6, 4, 8, 3, 5, 0, 0, 0, 0, 4, 6, 9, 3, 0]}, "mean_frequency_cm-1": 402, "mean_frequency_by_element_cm-1": {"Sc": 264, "In": 164, "As": 337, "O": 465}, "debye_temperature_of_the_mean_frequency_K": 771, "widest_gap_cm-1": 244, "branch_groups": [{"branches": 28, "range_cm-1": [0, 534], "kinetic_energy_percent": {"O": 61, "As": 18, "In": 11, "Sc": 11}}, {"branches": 8, "range_cm-1": [778, 954], "kinetic_energy_percent": {"O": 87, "As": 12}}], "zero_point_energy_meV_per_atom": 74.8, "vibrational_free_energy_meV_per_atom": {"50 K": 75, "100 K": 73, "200 K": 65, "298 K": 50, "600 K": -32, "1000 K": -195}, "vibrational_entropy_J_per_K_mol_atoms": {"50 K": 0.9, "100 K": 4.2, "200 K": 11.8, "298 K": 18.4, "600 K": 32.8, "1000 K": 44.7}, "isochoric_heat_capacity_J_per_K_mol_atoms": {"50 K": 2.4, "100 K": 7.6, "200 K": 14.5, "298 K": 18.1, "600 K": 22.5, "1000 K": 24.0}, "isochoric_specific_heat_at_298_K_J_per_g_K": 0.497, "mean_on_site_force_constant_N_per_m": {"Sc": 209, "In": 224, "As": 785, "O": 275}, "rms_displacement_along_one_axis_at_298_K_Å": {"Sc": 0.067, "In": 0.065, "As": 0.061, "O": 0.089}, "rms_displacement_along_one_axis_at_0_K_Å": {"Sc": 0.041, "In": 0.033, "As": 0.033, "O": 0.058}, "rms_displacement_by_axis_at_298_K_Å": {"Sc": {"c": 0.064, "perpendicular to c": 0.069}, "In": {"c": 0.063, "perpendicular to c": 0.067}, "As": {"c": 0.052, "perpendicular to c": 0.065}, "O": {"c": 0.076, "perpendicular to c": 0.095}}}, "structure": {"cell": {"a": 6.783, "c": 6.158}, "sites": [["Sc", "2a", 0, 0, 0], ["In", "2c", 0, 0.5, 0.25], ["As", "2b", 0, 0, 0.5], ["As", "2d", 0, 0.5, 0.75], ["O", "8i", 0.1831, 0, 0.6855], ["O", "8i", 0.3123, 0, 0.0701]], "relaxed_in": "r²SCAN", "starting_structure": "a calculated one from the Alexandria database"}, "ground_state": {"method": "r²SCAN", "program": "dft", "energy_above_hull_meV_per_atom": 15, "magnetic_order": "none"}, "notes_on_the_results": {"notes": ["The zone's boundary is listed only where a wave doubles the cell. The softest mode there has 41% of its kinetic energy on In, 31% on As and 20% on O, and moves the atoms mostly perpendicular to c. In moves furthest."]}, "run_times": {"this_property": ["r²SCAN single point, 55 runs: from 10 s (12 atoms, 4×4×4 k-mesh) to 33 s (24 atoms, 32 k-points) on 4 vCPUs (AMD EPYC), summing to 20 min.", "r²SCAN DFPT permittivity and Born charges with their ground state (12 atoms, 4×4×4 k-mesh, further k-points of its own for the field's response): 23 s on 4 vCPUs (AMD EPYC).", "phonopy, phonon spectrum and thermal properties from given force constants (12 atoms): 4 s on 4 vCPUs (Intel Xeon).", "phonopy, phonon density of states from given force constants (12 atoms): 2 s on 4 vCPUs (Intel Xeon).", "phonopy, phonon dispersion from given force constants (12 atoms): 1 s on 4 vCPUs (Intel Xeon).", "Together these used 81 vCPU-minutes."]}}